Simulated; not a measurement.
{"formula": "Ca6Sn2NH", "space_group": "Fm-3m", "property": "spin–orbit splittings at the band edges", "method": {"name": "r²SCAN with spin–orbit coupling", "program": "dft", "known_error": "In our tests on 11 semiconductors with no atom heavier than tellurium, r²SCAN's split-off energies were typically 5% under the measured ones (in Carrier and Wei, arXiv:cond-mat/0403409), while its gaps are usually too narrow, and its spin splittings have had only one test against measurement (Sakano et al., arXiv:1205.3005)."}, "notes": ["The bands, and so the gap, were made self-consistent with spin–orbit coupling, with no atom moved.", "The crystal has an inversion, which with time reversal keeps every level twofold, so no band's spins are split."], "structure": {"cell": {"a": 9.816}, "sites": [["Ca", "24e", 0.2402, 0, 0], ["Sn", "8c", 0.25, 0.25, 0.25], ["N", "4a", 0, 0, 0], ["H", "4b", 0.5, 0.5, 0.5]], "relaxed_in": "r²SCAN", "starting_structure": "a calculated one from the Alexandria database"}, "values": {"r²SCAN_gap_without_the_coupling_eV": 0.72, "r²SCAN_gap_with_the_coupling_eV": 0.63, "valence_top_at": "Γ", "conduction_bottom_at": "Γ", "valence_split_off_energy_eV": 0.29, "valence_spin_splitting_meV": 0, "valence_spin_splitting_coefficient_α_eV_Å": 0, "conduction_spin_splitting_meV": 0, "conduction_spin_splitting_coefficient_α_eV_Å": 0}, "ground_state": {"method": "r²SCAN", "program": "dft", "energy_above_hull_meV_per_atom": 0, "magnetic_order": "none"}, "notes_on_the_results": {"notes": ["Without the coupling, the valence edge at Γ is a threefold level. With it, the edge there is fourfold, counting spins, and a twofold level lies 286 meV lower, which is the split-off energy.", "Without the coupling, the conduction edge isn't a threefold level that lies clear of the other bands, so it gets no split-off energy.", "The remaining notes are on the crystal's structure and ground state.", "At its size, the gap in r²SCAN is typically 20 to 40% too narrow, by our tests, and can be under half the real one."]}, "run_times": {"this_property": ["r²SCAN+SOC single point with band energies (10 atoms, 4×4×4 k-mesh, with a search for the band edges over many further k-points): 5 s on 16 vCPUs (AMD EPYC)."]}}